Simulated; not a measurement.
{"formula": "La2Ir3Si5", "space_group": "Ibam", "property": "optical response and colour of a metal", "method": {"name": "r²SCAN", "program": "dft", "known_error": "In our tests on 21 metals, its reflectance near 633 nm missed the measured one by 4 percentage points in the median, but by 19 to 28 in copper, TiN and AuAl₂, and in an earlier test by 38 in VN."}, "notes": ["The spectrum is that of independent particles, without local fields or spin–orbit coupling. The free electrons' damping isn't calculated, but taken as 0.1 eV. The transitions between bands are smeared by 0.1 eV, and their lifetimes, which would smooth peaks and dips, are left out.", "A reflectance is a flat surface's at normal incidence, and the colour is that of its mirror reflection in daylight. They and ε are means over polarisations. The film is free-standing and has that mean ε, and the sunlight is AM1.5G. The sphere is far smaller than the wavelength, and a value for a range is a mean over photon energy.", "r²SCAN misplaces the f levels of La, so the transitions from or to them are unreliable.", "The lowest plasmon is taken as the first energy at which ε₁ rises through zero with an ε₂ under 2, or under 5 if that zero is sharp. The strongest peak of energy loss can lie far higher. Over 8 eV ε₁ often grazes zero, so the plasmon can be many eV wide, and another zero could have counted. Its energy hasn't been tested against measurement."], "values": {"unscreened_plasma_energy_of_free_electrons_eV": 2.37, "least_unscreened_plasma_energy_over_polarisations_eV": 2.13, "polarisation_of_plasmon_and_onset": "along c", "lowest_plasmon_eV": 16.33, "interband_onset_eV": null, "reflectance_percent": {"450 nm": 43, "550 nm": 40, "633 nm": 42, "650 nm": 42}, "permittivity_at_633_nm": {"ε1": 4.5, "ε2": 13}, "interband_ε2": {"0.5 eV": 68, "0.75 eV": 35, "1 eV": 24, "1.25 eV": 25, "1.5 eV": 18, "2 eV": 13, "3 eV": 14, "5 eV": 11}, "colour_CIELAB": {"L*": 70, "a*": 2, "b*": -2, "C*": 3}, "sunlight_absorbed_by_an_opaque_piece_percent": 50, "daylight_through_a_10_nm_film_percent": 34, "width_of_hyperbolic_range_eV": 0.0, "absorption_of_a_small_sphere_in_water_um2_per_um3": {"400 to 700 nm": 13, "700 to 1350 nm": 7.0}, "mean_interband_ε2_from_800_to_2500_nm": 31}, "structure": {"cell": {"a": 10.057, "b": 11.775, "c": 5.941}, "sites": [["La", "8j", 0.232, 0.3703, 0], ["Ir", "4a", 0, 0, 0.25], ["Ir", "8j", 0.1133, 0.6388, 0], ["Si", "4b", 0.5, 0, 0.25], ["Si", "8g", 0, 0.2295, 0.25], ["Si", "8j", 0.1497, 0.1075, 0]], "relaxed_in": "r²SCAN", "starting_structure": "a calculated one from the Open Quantum Materials Database"}, "ground_state": {"method": "r²SCAN", "program": "dft", "energy_above_hull_meV_per_atom": 0, "magnetic_order": "none"}, "notes_on_the_results": {"notes": ["The free electrons' plasma energy is 2.37 eV (2.1 along a, 2.1 along b and 2.8 along c). The plasmon is given for light polarised along c, where the crystal conducts best. That polarisation's ε₁ first rises through zero at 0.94 eV, but with an ε₂ of 22 that is too damped to count as a plasmon. The lowest zero that is sharp, or has little loss, is the plasmon at 16.33 eV.", "For light polarised along c, the ε₂ of the transitions between bands is already over 1 at 0.3 eV, the lowest energy that is looked at, so no onset is given. A clear window, in which it stays under 1 just above the plasmon, is looked for only where the plasmon lies under 5 eV.", "At 633 nm, depending on the polarisation, it reflects 42% along a, 43% along b and 41% along c, a contrast of 2 points.", "The absorption of a small sphere of it in water has no strong, clear peak between 0.5 and 5 eV, but rises to 40 μm² per μm³ by 5 eV. The sphere's plasmon needs ε₁ near −3.5 and a small ε₂.", "From 5.60 eV to 6.83 eV, ε₁ is negative for one polarisation and positive for another, and that is the widest of several such stretches. But to count as hyperbolic it has to be larger in size than ε₂ in both, and no such range is 0.05 eV wide. Within that stretch it comes nearest at 6.40 eV, where ε is 0.52 + 10i along a, −0.77 + 9.4i along b and 1.6 + 9.3i along c."]}, "run_times": {"this_property": ["r²SCAN single point with independent-particle optics (20 atoms, 192 k-points, 96-point k-mesh for the optics, 277 bands, k·p interpolation between the k-points): 1.7 min on 16 vCPUs (AMD EPYC)."]}}